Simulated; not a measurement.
{"formula": "PaCuPO", "space_group": "P4/nmm", "property": "optical response and colour of a metal", "method": {"name": "r²SCAN", "program": "dft", "known_error": "In our tests on 21 metals, its reflectance near 633 nm missed the measured one by 4 percentage points in the median, but by 19 to 28 in copper, TiN and AuAl₂, and in an earlier test by 38 in VN."}, "notes": ["The spectrum is that of independent particles, without local fields or spin–orbit coupling. The free electrons' damping isn't calculated, but taken as 0.1 eV. The transitions between bands are smeared by 0.1 eV, and their lifetimes, which would smooth peaks and dips, are left out.", "A reflectance is a flat surface's at normal incidence, and the colour is that of its mirror reflection in daylight. They and ε are means over polarisations. The film is free-standing and has that mean ε, and the sunlight is AM1.5G. The sphere is far smaller than the wavelength, and a value for a range is a mean over photon energy.", "r²SCAN puts the filled d bands of Cu too high, so any transitions from them begin too low, in a true metal by some tenths of an eV. These are the figures of the magnetic order that is given, and can change much with that order. The plasma energy and colour can be far off if the moments are false. Correlation, which makes the electrons of a narrow f band heavier, is left out, so the real plasma energies are probably lower. r²SCAN misplaces the f levels of Pa, so the transitions from or to them are unreliable.", "The lowest plasmon is taken as the first energy at which ε₁ rises through zero with an ε₂ under 2, or under 5 if that zero is sharp. The strongest peak of energy loss can lie far higher. Over 8 eV ε₁ often grazes zero, so the plasmon can be many eV wide, and another zero could have counted. Its energy hasn't been tested against measurement.", "The remaining notes are on the crystal's structure and ground state.", "Few compounds of Pa have been made, so a missing competing phase is likelier than usual.", "A partly filled 5f shell has several states in r²SCAN, and a calculation can end in one that is up to 0.1 eV per atom above the lowest, with another gap and another ranking of the magnetic orders. In our tests, r²SCAN's volumes for metals with moments on uranium, plutonium or americium ran from 6% too small to 15% too large.", "The ground state's moments on protactinium are the spins alone, without the orbital moments that spin–orbit coupling brings. The real moments on protactinium, and their order, may be quite different, and in many such metals they vanish.", "DFT can miss strong correlation in the 5f bands of protactinium, so the real states at the Fermi level may be quite different.", "r²SCAN can give a metal moments that are too large, or that the real one lacks, and can choose the wrong order."], "caution": "The crystal's structure or ground state is in some doubt; see the notes after the results.", "values": {"unscreened_plasma_energy_of_free_electrons_eV": 1.76, "least_unscreened_plasma_energy_over_polarisations_eV": 1.36, "polarisation_of_plasmon_and_onset": "across c", "lowest_plasmon_eV": 16.62, "interband_onset_eV": null, "reflectance_percent": {"450 nm": 45, "550 nm": 47, "633 nm": 43, "650 nm": 42}, "permittivity_at_633_nm": {"ε1": 14, "ε2": 14}, "interband_ε2": {"0.5 eV": 32, "0.75 eV": 18, "1 eV": 11, "1.25 eV": 8.2, "1.5 eV": 10, "2 eV": 15, "3 eV": 8.6, "5 eV": 10}, "colour_CIELAB": {"L*": 74, "a*": -4, "b*": 1, "C*": 4}, "sunlight_absorbed_by_an_opaque_piece_percent": 58, "daylight_through_a_10_nm_film_percent": 25, "width_of_hyperbolic_range_eV": 0.0, "absorption_of_a_small_sphere_in_water_um2_per_um3": {"400 to 700 nm": 16, "700 to 1350 nm": 5.5}, "mean_interband_ε2_from_800_to_2500_nm": 14}, "structure": {"origin_choice": 2, "cell": {"a": 3.779, "c": 8.288}, "sites": [["Pa", "2c", 0.25, 0.25, 0.3336], ["Cu", "2a", 0.75, 0.25, 0], ["P", "2c", 0.25, 0.25, 0.8253], ["O", "2b", 0.75, 0.25, 0.5]], "relaxed_in": "r²SCAN", "starting_structure": "a calculated one from the Alexandria database"}, "ground_state": {"method": "r²SCAN", "program": "dft", "energy_above_hull_meV_per_atom": 0, "magnetic_order": "ferromagnetic"}, "notes_on_the_results": {"notes": ["The free electrons' plasma energy is 1.76 eV (1.9 across c and 1.4 along c). The plasmon is given for light polarised across c, where the crystal conducts best. That polarisation's ε₁ first rises through zero at 0.74 eV, but with an ε₂ of 20 that is too damped to count as a plasmon. The lowest zero that is sharp, or has little loss, is the plasmon at 16.62 eV.", "Up to 8 eV, the mean ε₂ of the transitions between bands has local peaks of 18 at 2.3 eV and 10 at 5.1 eV. For light polarised across c, the ε₂ of the transitions between bands is already over 1 at 0.3 eV, the lowest energy that is looked at, so no onset is given. A clear window, in which it stays under 1 just above the plasmon, is looked for only where the plasmon lies under 5 eV.", "At 633 nm, depending on the polarisation, it reflects 44% across c and 42% along c, a contrast of 2 points.", "Between 0.5 and 5 eV, a small sphere of it in water absorbs with its most prominent peak at 3.48 eV, where its cross-section for each volume is 33 μm² per μm³ and ε is 1.7 + 7.0i for the polarisation that absorbs most. The sphere's plasmon needs ε₁ near −3.5 and a small ε₂.", "From 7.51 eV to 8 eV, the highest that is looked at, ε₁ is negative for one polarisation and positive for another, and that is the widest of several such stretches. But to count as hyperbolic it has to be larger in size than ε₂ in both, and no such range is 0.05 eV wide. Within that stretch it comes nearest at 7.60 eV, where ε is 1.3 + 5.6i across c and −0.22 + 7.2i along c.", "The remaining notes are on the crystal's structure and ground state.", "Spin–orbit coupling takes the ground state's density of states at the Fermi level from 0.48 to 0.65 per eV per atom. So large a change may come from a sharp peak, and is then unreliable."]}, "run_times": {"this_property": ["r²SCAN single point with independent-particle optics (8 atoms, 784 k-points, 61 empty bands, k·p interpolation between the k-points, spin-polarised): 14 min on 16 vCPUs (Intel Xeon)."]}}